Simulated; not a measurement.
{"formula": "AgCuInGaTe4", "space_group": "I-4", "property": "effective masses", "method": {"name": "r²SCAN+rVV10 without spin–orbit coupling or phonons, as the bare bands' conductivity masses, averaged over each edge's carriers at 300 K", "program": "The DFT code and BoltzTraP2 26.3.1", "known_error": "In our tests against HSE06 with spin–orbit coupling, r²SCAN's mean masses were 8% off for the electrons of 12 semiconductors and 13% off for the holes of nine, which were mostly too light."}, "notes": ["A carrier's mass is the harmonic mean over directions.", "The distance to the next band is the least at one k-point, among the states within 0.1 eV of the edge.", "Spin–orbit coupling on its heavy atoms can change the masses markedly.", "The remaining notes are on the crystal's structure and ground state.", "r²SCAN+rVV10 puts Cu's and Ag's filled d levels too high, so such a compound's gap is typically 0.6 to 1.1 eV too narrow, and can close.", "With spin–orbit coupling a gap in r²SCAN+rVV10 is usually too narrow, so it needn't be nearer the real one than the gap without."], "values": {"electron_mass_mₑ": 0.078, "electron_masses_by_direction_mₑ": {"in the ab plane": 0.078, "along c": 0.077}, "electron_density_of_states_mass_mₑ": 0.07, "effective_density_of_conduction_states_at_300_K_per_cm3": 4.6e+17, "conduction_bottom_at": "Γ", "distance_to_the_next_conduction_band_eV": 1.1, "hole_mass_mₑ": 0.47, "hole_masses_by_direction_mₑ": {"in the ab plane": 0.49, "along c": 0.42}, "hole_density_of_states_mass_mₑ": 0.63, "effective_density_of_valence_states_at_300_K_per_cm3": 1.2e+19, "valence_top_at": "Γ", "distance_to_the_next_valence_band_eV": 0.0}, "structure": {"cell": {"a": 6.258, "c": 12.247}, "sites": [["Ag", "2a", 0, 0, 0], ["Cu", "2c", 0, 0.5, 0.25], ["In", "2d", 0, 0.5, 0.75], ["Ga", "2b", 0, 0, 0.5], ["Te", "8g", 0.224, 0.2581, 0.3744]], "relaxed_in": "r²SCAN+rVV10", "starting_structure": "a calculated one from the Materials Project"}, "ground_state": {"method": "r²SCAN+rVV10", "program": "dft", "energy_above_hull_meV_per_atom": 5, "magnetic_order": "none"}, "run_times": {"this_property": ["r²SCAN+rVV10 single point with band energies (8 atoms, 5×5×5 k-mesh, bands at 39 k-points): 42 s on 4 vCPUs (AMD EPYC).", "r²SCAN+rVV10 single point with band energies, 5 runs (8 atoms, 5×5×5 k-mesh): from 31 s (bands at 170 k-points) to 40 s (bands at 320 k-points) on 16 vCPUs (AMD EPYC), summing to 3.0 min.", "BoltzTraP2, band interpolation and Boltzmann transport (8 atoms, 4 bands, 696 irreducible k-points): 29 s on 4 vCPUs (AMD EPYC).", "Together these used 52 vCPU-minutes."]}}